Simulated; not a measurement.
{"formula": "Ta2Pd8Ga", "space_group": "Immm", "property": "orbital make-up of the electronic states", "method": {"name": "r²SCAN, with Löwdin's projections of the states", "program": "our DFT code", "known_error": "In our tests on 61 crystals, our DFT code and VASP agreed within 0.05 eV on a centre and 1 point on a share nine times in ten, but another choice of orbitals often changes a share by 10 to 60% of itself, and typically moves a centre by 0.1 eV, or by 0.3 for an early metal's d and 0.7 for a metal's p."}, "notes": ["Our DFT code projects the states on free atoms' orbitals, made orthogonal by Löwdin's method, and our own script averages over energy, so counts and shares are approximate.", "A shell's centre is the mean energy of the middle 80% of its filled states, over all its element's atoms, and its marks are the means around their 10% and 90% points. Its count includes its share of the bonds, so a formally empty shell has one too.", "Energies are from the Fermi level, and states are counted down to −12 eV, or −17 for Ta 5d, Ga 4s and Ga 4p. A shell may have gaps between its marks, so its centre is a mean and needn't be a level. Weight in a distant band can pull a mark far out, and the centre too.", "Densities of states are of both spins, and are converged to about 5%, except beside narrow peaks and in dips. Those at the Fermi level are averaged over about 0.1 eV, so beside a steep edge they take in its tail.", "The rest of the states lies in shells that aren't named, such as most elements' outer s, or in no orbital, as between the atoms. Most metals' empty p shells aren't projected on, so their neighbours' counts and shares take in part of that weight.", "These states are calculated without spin–orbit coupling, which would split Ta 5d."], "structure": {"cell": {"a": 4.525, "b": 5.668, "c": 13.342}, "sites": [["Ta", "4i", 0, 0, 0.1884], ["Pd", "4g", 0, 0.2423, 0], ["Pd", "4j", 0.5, 0, 0.3166], ["Pd", "8l", 0, 0.2633, 0.3607], ["Ga", "2c", 0.5, 0.5, 0]], "relaxed_in": "r²SCAN", "starting_structure": "a calculated one from the Alexandria database"}, "values": {"filled_shells": {"Ta 5d": {"electrons_per_atom": 3.7, "centre_eV": -3.25, "lower_mark_eV": -5.7, "upper_mark_eV": -0.6}, "Pd 4d": {"electrons_per_atom": 9.2, "centre_eV": -3.53, "lower_mark_eV": -5.5, "upper_mark_eV": -1.7}, "Ga 4s": {"electrons_per_atom": 1.1, "centre_eV": -7.39, "lower_mark_eV": -8.7, "upper_mark_eV": -2.3}, "Ga 4p": {"electrons_per_atom": 2.3, "centre_eV": -3.57, "lower_mark_eV": -6.0, "upper_mark_eV": -0.8}}, "states_at_the_fermi_level_per_eV_per_atom": 0.33, "mean_states_per_eV_per_atom_in_ranges_from_the_fermi_level": {"−1.5 to 0 eV": 0.6, "−0.3 to 0 eV": 0.35, "0 to 0.3 eV": 0.37, "0 to 1.5 eV": 0.56}, "shares_at_the_fermi_level_percent": {"Ta 5d": 34, "Pd 4d": 33, "Ga 4p": 5, "Ga 4s": 1, "the rest": 26}, "states_at_the_fermi_level_per_eV_per_atom_of_its_element": {"Ta 5d": 0.63, "Pd 4d": 0.15, "Ga 4s": 0.03, "Ga 4p": 0.18}}, "ground_state": {"method": "r²SCAN", "program": "our DFT code", "energy_above_hull_meV_per_atom": 85, "magnetic_order": "none"}, "notes_on_the_results": {"notes": ["Within 1.5 eV of the Fermi level the density of states, per eV and atom and averaged over about 0.1 eV, is highest (1.23) at −1.40 eV. Within 1.5 eV of the Fermi level it is lowest (0.32) at −0.40 eV."]}, "run_times": {"this_property": ["Our DFT code, r²SCAN single point with density of states (11 atoms, 8×8×8 k-mesh, 15×15×15 k-mesh for the density of states): 90 s on 16 vCPUs (Intel Xeon)."]}}